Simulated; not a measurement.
{"formula": "K3CdF7", "space_group": "Cm", "property": "effective masses", "method": {"name": "r²SCAN without spin–orbit coupling or phonons, as the bare bands' conductivity masses, averaged over each edge's carriers at 300 K", "program": "The DFT code and BoltzTraP2 26.3.1"}, "notes": ["A carrier's mass is the harmonic mean over directions.", "The distance to the next band is the least at one k-point, among the states within 0.1 eV of the edge.", "The moments are held in their order, which a real crystal may have lost at 300 K. Another order, even of nearly the same energy, can halve or double a heavy mass.", "Values are capped at 50 mₑ. A heavier mass is only rough, and the interpolation's noise can make it far too light.", "Coordinates of k are in the reciprocal axes of the conventional cell.", "The remaining notes are on the crystal's structure and ground state.", "Where the moments lie on non-metals, the gap in r²SCAN can be far narrower than a hybrid functional's.", "r²SCAN can choose the wrong magnetic order, or give one to a crystal that really has none."], "caution": "Some of these results are doubtful; see the notes after them.", "values": {"electron_mass_mₑ": 19, "electron_masses_by_direction_mₑ": {"at 7° from the normal to the bc plane": 7.3, "at 7° from c": 45, "along b": "over 50"}, "electron_density_of_states_mass_mₑ": 18, "effective_density_of_conduction_states_at_300_K_per_cm3": 2e+21, "conduction_bottom_at": "zone-boundary point k = (0, 0, 0.5)", "distance_to_the_next_conduction_band_of_its_spin_eV": 4.7, "hole_mass_mₑ": 36, "hole_masses_by_direction_mₑ": {"at 7° from a": 16, "at 7° from the normal to the ab plane": "over 50", "along b": "over 50"}, "hole_density_of_states_mass_mₑ": 28, "effective_density_of_valence_states_at_300_K_per_cm3": 3.8e+21, "valence_top_at": "near k = (0.38, 0.17, −0.15)", "distance_to_the_next_valence_band_of_its_spin_eV": 0.36}, "structure": {"cell": {"a": 8.762, "b": 9.276, "c": 6.479, "beta": 129.86}, "sites": [["K", "2a", 0, 0, 0], ["K", "4b", 0.0048, 0.2763, 0.5668], ["Cd", "2a", 0.577, 0, 0.1447], ["F", "2a", 0.3861, 0, 0.2434], ["F", "2a", 0.6564, 0, 0.8944], ["F", "2a", 0.8833, 0, 0.5209], ["F", "4b", 0.1096, 0.2464, 0.2581], ["F", "4b", 0.3938, 0.2133, 0.876]], "relaxed_in": "r²SCAN", "starting_structure": "a calculated one from the Alexandria database"}, "ground_state": {"method": "r²SCAN", "program": "dft", "energy_above_hull_meV_per_atom": 68, "magnetic_order": "antiferromagnetic"}, "notes_on_the_results": {"notes": ["Electrons, whose edge lies at the zone-boundary point k = (0, 0, 0.5): 7.33 mₑ at 7° from the normal to the bc plane, 45.0 at 7° from c and 490 along b, with a harmonic mean of 18.7. Their density-of-states mass, with all bands and valleys, is 18.4 mₑ. At the edge's own wavevector, the next band of its spin lies 5.94 eV higher. Among the states within 0.1 eV of the edge, that vertical distance falls to about 4.70 eV.", "Holes, whose edge lies at a point near k = (0.38, 0.17, −0.15): 16.0 mₑ at 7° from a, 55 at 7° from the normal to the ab plane and 320 along b, with a harmonic mean of 35.7. Their density-of-states mass, with all bands and valleys, is 28.5 mₑ. At the edge's own wavevector, the next band of its spin lies 0.46 eV lower. Among the states within 0.1 eV of the edge, that vertical distance falls to about 0.36 eV.", "The gap of these bands, 0.93 eV, is well under HSE06's, 2.71, so their edges may be other states than the real ones, or have other shapes.", "The remaining notes are on the crystal's structure and ground state.", "In rougher runs, whose k-points may differ, another magnetic order lies only 2.3 meV per magnetic atom above the one that is given, and has a gap in r²SCAN that is about 0.3 eV narrower."], "on_the_method": {"known_error": "We have no test on magnets or on bands as narrow as its electrons' and holes', whose masses depend strongly on the functional, and whose real carriers often hop as small polarons."}}, "run_times": {"this_property": ["r²SCAN single point with band energies, 5 runs (11 atoms, 192 k-points, spin-polarised): from 34 s (bands at 128 k-points) to 69 s (bands at 320 k-points) on 16 vCPUs (Intel Xeon), summing to 4.0 min.", "BoltzTraP2, band interpolation and Boltzmann transport (11 atoms, 8 bands, 392 irreducible k-points): 6 s on 4 vCPUs (Intel Xeon).", "Together these used 65 vCPU-minutes."]}}